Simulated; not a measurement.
{"subject": "Diffusion of one Ga adatom on θ-TaN(0001), with a full layer of NH in the places of the next N", "series": ["Adatoms on θ-TaN(0001), with a full layer of NH in the places of the next N, in which the adatom changes"], "substrate": "The cell has Ta₄₈H₁₂N₄₈ and one adatom, in 10.15 × 10.15 Å at 120°, and is 26.4 Å high. The slab was cut from the bulk crystal, with 7 atomic layers, and Ta outermost on both sides before its top was covered. The lowest 3 are held at the bulk's places. Its lattice constants are r²SCAN+rVV10's. θ-TaN has the structure of WC, and isn't the usual hexagonal phase, ε. Barrier films are mostly cubic or amorphous. The full, ordered layer is an idealised ending. The clean slab was relaxed in each semilocal method, also from one random shake, which found nothing lower by over 0.02 eV.", "method": {"rev-vdW-DF2": "Plane-wave PAW in the DFT code, with a cutoff of 510 eV (the middle of a smooth one), 3 × 3 k-points centred on Γ, Gaussian smearing of 0.15 eV extrapolated to zero, and a dipole correction. Sites and saddles were run without spin, unless a test of each found a lower magnetic state. Each site and saddle is converged to 0.03 eV/Å on DFT's own forces, and each saddle's DFT curvature along its path is negative or nearly zero, unless a doubt says otherwise. Forces had an SCF tolerance of 1e-6 eV an atom, which is looser than the default. Each energy had the default, and the program's search for lower electronic states. In a magnetic slab that search keeps the order of the slab's moments.", "r²SCAN+rVV10": "Converged in the same way in the same cell, with a cutoff of 510 eV. Its points began at rev-vdW-DF2's, and it had no search of its own for other sites or paths.", "RPBE": "Converged in the same way in the same cell, with a cutoff of 510 eV. Its points began at rev-vdW-DF2's, and it had no search of its own for other sites or paths.", "search": "The learned potential PET-MAD-S v1.6.0 and then PET-OMat-S v1.0.0, corrected to this case's 13 rev-vdW-DF2 points, proposed the structures. From 6 unlike places it found 2 sites and traced 2 paths between sites. Exchange with the surface's atoms isn't covered. Every energy here is DFT's, but which sites a saddle joins, and the stability of each point in other directions, rest on that corrected potential. Two uncorrected potentials also relaxed starts on and between the surface's caps. DFT tried 1 proposal of theirs, which gave no site under the lowest until then.", "left_out": "The energies have no zero-point or thermal part, and no spin–orbit coupling. The cell is neutral, and the surface has no defects but those named."}, "known_errors": ["Against 87 measured barriers on flat faces, mostly of metals, r²SCAN+rVV10's median error is 26% (0.08 eV), more often too high than too low, which misses our mark of 20%. Between cases that share an adatom or a substrate and differ by over 0.1 eV, it has the right order in 169 of 186 pairs, with a mean error of 47% of the mean difference. The measurements have errors too, and those of different laboratories sometimes differ severalfold. Only 9 of them aren't on metals (Ge(001), Si(001), TiO2(110), graphene), and there the median error is 31% (0.09 eV), or 26% in PBEsol.", "Against 26 measured adsorption energies of metal atoms, nearly all on metals, r²SCAN+rVV10's median error is 26% (0.53 eV; always guessing the measured median gives 15%), and it binds too strongly in 21. That misses our mark of 10%.", "A harder search from other starts, begun on another potential, was made for 19 random cases of this sort (4 slower ones, on the less symmetric faces above all, had not ended, and may do worse). It changed 1 of 18 barriers by over 0.03 eV (+0.12 eV), and 3 more had a value in only one of the searches. Rearranged structures are only met by chance, and it met one over 0.1 eV below the usual search's lowest in 4 of those cases. In one its lowest site was 0.1 eV (3%) lower.", "Thicker or wider slabs of this sort weren't tried with an adatom."], "meanings": "An adsorption energy is from the clean slab and the free atom, and is negative where the atom binds. A barrier for hopping is the highest saddle on the lowest route that was found from the adatom's lowest site to a copy of it, less that site's energy. A structure counts as rearranged, and not as a site, if an atom of the slab has left its place, or if the adatom lies over 2 Å below where it would touch the slab from above (by covalent radii). Hydrogen isn't counted in that height, and at a site the hydrogens may have turned, and one may have left its atom, by up to 4.2 Å.", "doubts": ["Some of these results are doubtful; see the notes after them."], "energies_eV": {"barrier for hopping, in the easiest direction": {"rev-vdW-DF2": 0.123, "r²SCAN+rVV10": 0.201, "RPBE": 0.106}, "adsorption energy": {"rev-vdW-DF2": -2.288, "r²SCAN+rVV10": -2.593, "RPBE": -1.667}}, "agreement_between_methods": ["The barrier for hopping spans 0.095 eV among these 3 methods, or 66% of their mean size.", "The adsorption energy spans 0.926 eV among these 3 methods, or 42% of their mean size.", "They agree on the sign of each energy that more than one of them gives."], "rates_per_second": {"about": "At 25, 100, 250 and 400 °C, for crossing one copy of that saddle from the site that its barrier counts from, by transition-state theory with no tunnelling or recrossing. Every method takes rev-vdW-DF2's prefactors, which treat the adatom alone, on a held slab, as a quantum harmonic oscillator. The prefactors haven't been checked against measurements, and an error of 0.1 eV in a barrier changes a rate 49-fold at 25 °C and 5.6-fold at 400 °C.", "hopping, in the easiest direction": {"prefactor": "2.7e12, 2.6e12, 2.6e12, 2.6e12 (from vibrations of 3.5, 3.5 and 4.9 THz at the site, and 4.3 and 5.2 THz across the saddle)", "note": "The barrier is under 3 kT from 250 °C in rev-vdW-DF2 and RPBE. The motion is then no longer by separate hops, and the rate is only a scale.", "rev-vdW-DF2": "2.2e10, 5.8e10, 1.7e11, 3.2e11", "r²SCAN+rVV10": "1.1e9, 5.1e9, 3.1e10, 8.3e10", "RPBE": "4.3e10, 9.8e10, 2.5e11, 4.3e11", "fastest_over_slowest": "40, 19, 8.2, 5.1"}}, "routes_in_rev-vdW-DF2": {"barrier for hopping, in the easiest direction": "Routes of this height span the whole plane. On the corrected potential one of them has 2 moves, of 1.7 and 1.7 Å, and advances by (0.0, -2.9) Å."}, "sites_and_saddles_in_rev-vdW-DF2": {"lowest site": {"nearest_neighbours_A": "3 N at 2.22, 3 H at 2.37, 3 Ta at 3.23", "height_over_the_clean_slab's_outermost_atom_A": 0.51, "most_displaced_atom_of_the_slab": "H, by 0.61 Å", "adatom's_Bader_charge_e": 0.61, "adatom's_Hirshfeld_moment_muB": 0.0, "change_in_the_work_function_eV": 0.38, "atoms_around_the_adatom_A": "Ga 0.00 0.00 0.00; N -0.84 1.46 -1.44; N -0.84 -1.46 -1.44; N 1.68 0.00 -1.44; H -1.14 -1.98 -0.61; H 2.29 0.00 -0.61; H -1.14 1.98 -0.61; Ta -1.70 0.00 -2.75; Ta 0.85 1.47 -2.75; Ta 0.85 -1.47 -2.75; H 1.71 -2.95 -0.49; H -3.41 0.00 -0.49; H 1.71 2.96 -0.49; N -3.40 0.00 -1.51; N 1.70 2.94 -1.51; N 1.70 -2.94 -1.51"}, "saddle of the hop": {"energy_over_the_lowest_site_eV": 0.123, "nearest_neighbours_A": "2 N at 2.15, 2 H at 2.31, 1 H at 2.64, 1 H at 2.87, 1 N at 2.92, 1 Ta at 2.96", "height_over_the_clean_slab's_outermost_atom_A": 0.64, "most_displaced_atom_of_the_slab": "H, by 0.72 Å", "adatom's_Bader_charge_e": 0.55, "adatom's_Hirshfeld_moment_muB": 0.0, "change_in_the_work_function_eV": 0.33, "adatom's_rough_share_of_the_motion_along_the_path": 0.79, "atoms_around_the_adatom_A": "Ga 0.00 0.00 0.00; N 1.18 0.90 -1.56; N -1.37 -0.57 -1.56; H -1.91 -1.02 -0.81; H 1.84 1.14 -0.81; H 1.28 -2.22 -0.62; H -1.40 2.43 -0.64; N 1.21 -2.10 -1.63; Ta 0.36 -0.62 -2.87; N -1.36 2.35 -1.66; Ta 0.34 2.32 -2.90; Ta -2.18 0.86 -2.90; H -1.34 -3.56 -0.64; H 3.75 -0.62 -0.64; H -3.89 0.87 -0.64; H 1.19 3.80 -0.64; N 3.74 -0.61 -1.66; N -1.35 -3.54 -1.66"}, "other site 1": {"energy_over_the_lowest_site_eV": 0.09, "nearest_neighbours_A": "2 H at 2.29, 1 H at 2.30, 2 N at 2.33, 1 N at 2.35, 1 Ta at 2.83", "height_over_the_clean_slab's_outermost_atom_A": 0.61, "most_displaced_atom_of_the_slab": "H, by 0.52 Å", "adatom's_Bader_charge_e": 0.51, "adatom's_Hirshfeld_moment_muB": 0.0, "change_in_the_work_function_eV": 0.27, "atoms_around_the_adatom_A": "Ga 0.00 0.00 0.00; H 1.07 1.92 -0.65; H 1.07 -1.92 -0.65; H -2.21 0.00 -0.64; N 0.84 -1.51 -1.56; N 0.84 1.51 -1.56; N -1.76 0.00 -1.56; Ta -0.03 0.00 -2.82; H 3.38 0.00 -0.61; H -1.73 -2.96 -0.61; H -1.73 2.96 -0.61; N 3.37 0.00 -1.63; N -1.73 -2.94 -1.63; N -1.73 2.94 -1.63; Ta 2.51 -1.45 -2.88; Ta 2.51 1.45 -2.88; Ta -0.04 -2.93 -2.88; Ta -0.04 2.93 -2.88; Ta -2.56 -1.47 -2.88; Ta -2.56 1.47 -2.88"}}, "clean_surface": {"work_function_eV": {"rev-vdW-DF2": 3.18, "r²SCAN+rVV10": 2.89, "RPBE": 2.87}, "top_layer's_d_band_centre_from_the_Fermi_level_eV": {"rev-vdW-DF2": {"Ta": 2.07}}, "largest_Hirshfeld_moment_of_an_atom_muB": {"rev-vdW-DF2": 0.0, "r²SCAN+rVV10": 0.32, "RPBE": 0.0}}, "free_atom": {"moment_muB": {"rev-vdW-DF2": 1.0, "r²SCAN+rVV10": 1.0, "RPBE": 1.0}}, "notes_on_the_results": {"doubts": ["The search's lowest site opens no bond of the surface's caps. A separate start, with the atom inside one of the surface's bonds to H, gives no value, as it stuck in a high minimum in rev-vdW-DF2, from which r²SCAN+rVV10 relaxed on to a lower structure or spin.", "For the other site 1 and clean slab, the program warned in r²SCAN+rVV10 that a lower magnetic order may exist.", "The clean slab is magnetic in r²SCAN+rVV10 (up to 0.32 μB on an atom), but not in rev-vdW-DF2 and RPBE. That magnetism may be an error of the functional, which its values then carry."]}, "run_times": ["r²SCAN+rVV10 relaxation of a clean slab (108 atoms): 7,607 s on 16 vCPUs (AMD EPYC).", "rev-vdW-DF2 relaxation of a clean slab, 2 runs (108 atoms): 105 to 492 s each on 16 vCPUs (AMD EPYC).", "search for sites and paths on the learned potential PET-MAD-S v1.6.0 (109 atoms): 189 s on 8 vCPUs (AMD EPYC).", "rev-vdW-DF2 single points that steer the search in the DFT code, 4 runs (109 atoms): 11 to 22 s each on one H100.", "search for sites and paths on the learned potential PET-OMat-S v1.0.0, corrected to the DFT points so far, 4 runs (109 atoms): 114 to 259 s each on 8 vCPUs (AMD EPYC).", "rev-vdW-DF2 points that settle a minimum, and its search for lower states, in the DFT code, 4 runs (109 atoms): 43 to 64 s each on one H100.", "rev-vdW-DF2 points that settle a saddle, and its search for lower states, in the DFT code (109 atoms): 49 s on one H100.", "search for sites between the caps, on the learned potential PET-MAD-S v1.6.0 (109 atoms): 43 s on 16 vCPUs (Intel Xeon).", "search for sites between the caps, on the learned potential PET-OMat-S v1.0.0 (109 atoms): 97 s on 16 vCPUs (AMD EPYC).", "rev-vdW-DF2 single point of a clean slab, with the search for lower states, in the DFT code (108 atoms): 520 s on 16 vCPUs (AMD EPYC).", "rev-vdW-DF2 states of a free atom in the DFT code (1 atoms): 200 s on 8 vCPUs (AMD EPYC).", "r²SCAN+rVV10 points that settle a minimum, and its search for lower states, in the DFT code, 3 runs (109 atoms): 179 to 235 s each on one H100.", "RPBE relaxation of a clean slab, 2 runs (108 atoms): 105 to 1,161 s each on 16 vCPUs (AMD EPYC).", "RPBE points that settle a minimum, and its search for lower states, in the DFT code, 3 runs (109 atoms): 44 to 57 s each on one H100.", "rev-vdW-DF2 single points for the adatom's vibrations in the DFT code, 2 runs (109 atoms): 42 s each on one H100.", "r²SCAN+rVV10 single point of a clean slab, with the search for lower states, in the DFT code (108 atoms): 3,255 s on 16 vCPUs (AMD EPYC).", "r²SCAN+rVV10 states of a free atom in the DFT code (1 atoms): 92 s on 8 vCPUs (AMD EPYC).", "r²SCAN+rVV10 points that settle a saddle, and its search for lower states, in the DFT code (109 atoms): 221 s on one H100.", "RPBE single point of a clean slab, with the search for lower states, in the DFT code (108 atoms): 1,010 s on 16 vCPUs (AMD EPYC).", "RPBE states of a free atom in the DFT code (1 atoms): 120 s on 8 vCPUs (Intel Xeon).", "RPBE points that settle a saddle, and its search for lower states, in the DFT code (109 atoms): 54 s on one H100."]}